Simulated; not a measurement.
{"formula": "SrGeV2O8", "space_group": "C2/c", "property": "spin–orbit splittings at the band edges", "method": {"name": "r²SCAN with spin–orbit coupling", "program": "dft", "known_error": "In our tests on 11 semiconductors with no atom heavier than tellurium, r²SCAN's split-off energies were typically 5% under the measured ones (in Carrier and Wei, arXiv:cond-mat/0403409), while its gaps are usually too narrow, and its spin splittings have had only one test against measurement (Sakano et al., arXiv:1205.3005)."}, "notes": ["The bands, and so the gap, were made self-consistent with spin–orbit coupling, with no atom moved.", "The crystal has an inversion, which with time reversal keeps every level twofold, so no band's spins are split.", "Coordinates of k are in the reciprocal axes of the conventional cell.", "The remaining notes are on the crystal's structure and ground state.", "In our tests on thirteen oxides of pentavalent V, the gap in r²SCAN was from 13% narrower than the measured one to 30% wider, and more often wider."], "structure": {"cell": {"a": 16.304, "b": 5.492, "c": 8.427, "beta": 119.12}, "sites": [["Sr", "4e", 0, 0.669, 0.25], ["Ge", "4c", 0.25, 0.25, 0], ["V", "8f", 0.1469, 0.2305, 0.2655], ["O", "8f", 0.0405, 0.28, 0.0954], ["O", "8f", 0.1444, 0.0536, 0.8613], ["O", "8f", 0.1686, 0.4755, 0.414], ["O", "8f", 0.2274, 0.225, 0.1954]], "relaxed_in": "r²SCAN", "starting_structure": "a guess, made by putting other elements into another crystal's structure, and relaxing or resizing it with learned potentials"}, "values": {"r²SCAN_gap_without_the_coupling_eV": 3.54, "r²SCAN_gap_with_the_coupling_eV": 3.54, "valence_top_at": "near k = (0.75, 0, 0.13)", "conduction_bottom_at": "near k = (1, 0.36, 0)", "valence_spin_splitting_meV": 0, "valence_spin_splitting_coefficient_α_eV_Å": 0, "conduction_spin_splitting_meV": 0, "conduction_spin_splitting_coefficient_α_eV_Å": 0}, "ground_state": {"method": "r²SCAN", "program": "dft", "energy_above_hull_meV_per_atom": 0, "magnetic_order": "none"}, "notes_on_the_results": {"notes": ["Without the coupling, neither edge is a threefold level that lies clear of the other bands, so no split-off energy is given."]}, "run_times": {"this_property": ["r²SCAN+SOC single point with band energies (24 atoms, 36 k-points, with a search for the band edges over many further k-points): 24 s on 16 vCPUs (AMD EPYC)."]}}